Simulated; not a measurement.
{"formula": "MnFe2Cl8", "space_group": "C2/m", "property": "relaxed structure and formation energy", "method": {"name": "r²SCAN+U+rVV10 (U = 1.7 eV on Mn and 2.5 eV on Fe)", "program": "dft", "known_error": "On oxides and halides with a U in our tests, it missed measured formation enthalpies by 0.03 eV per atom and volumes by 2% on average. Its competing phases and elements may have used any of our builds. Put on one zero, their energies agreed within 0.13 meV per atom in nine of ten, but about one magnetic run in fifty ended in another state."}, "notes": ["A learned potential took the relaxation's first steps, and DFT finished it. No distortion of lower symmetry was looked for, except any that an order of spins or orbitals brings, so the crystal may be unstable against one.", "The hull is built from a list of measured and predicted phases of these elements, in the same method. Most of those were relaxed by a learned potential and then loosely by DFT, which in a few left the potential's cell as it was.", "The energies of the metals with a U, and of O₂, F₂ and Cl₂, each have a shift that is fitted to measured formation enthalpies.", "A label such as Cl1 counts that element's sites, in the structure's order.", "The formation energy is relative to Mn's fitted energy, Fe's fitted energy and Cl₂'s fitted energy.", "Our list of phases has no other structure of this formula, so none was compared.", "Its gap is called direct or indirect in the zone of the magnetic cell, which is twice as large as the crystal's primitive cell and folds its bands.", "In our tests on five chlorides and bromides, the gap in r²SCAN with a U was up to 1.5 eV too narrow.", "r²SCAN+U+rVV10 can choose the wrong magnetic order, or give one to a crystal that really has none."], "caution": "Some of these results are doubtful; see the notes after them.", "values": {"formation_energy_eV_per_atom": -1.16, "energy_above_hull_meV_per_atom": 52, "band_gap_eV": 2.12, "gap_is_direct": true, "least_direct_gap_eV": 2.12, "density_g_per_cm3": 2.65, "volume_Å3_per_atom": 25.67, "magnetic_order": "antiferromagnetic", "kind_of_order_is_decided_in_this_method": true, "net_moment_μB_per_formula_unit": 0.0, "dimensions_of_bonding": 1, "is_polar": false, "nearest_neighbours_Å": {"Fe–Cl": 2.15, "Mn–Cl": 2.53}, "neighbours": {"Mn": "6 Cl (4 at 2.53 and 2 at 2.54 Å) [MnCl₆ octahedron, angles 85 to 95°]", "Fe": "4 Cl (1 at 2.15, 1 at 2.23 and 2 at 2.24 Å) [FeCl₄ tetrahedron, angles 100 to 113°]", "Cl1": "1 Fe at 2.23 Å and 1 Mn at 2.54 Å (Fe–Cl–Mn 126°)", "Cl2": "1 Fe at 2.15 Å", "Cl3": "1 Fe at 2.24 Å and 1 Mn at 2.53 Å (Fe–Cl–Mn 86°)"}, "shortest_distances_of_other_pairs_Å": {"Mn–Fe": 3.28}, "lowest_mixture_of_other_formulas": [{"formula": "FeCl3", "space_group": "R-3", "share_of_atoms": 0.727, "formation_energy_eV_per_atom": -1.054, "structure_is_from": "the Materials Project"}, {"formula": "MnCl2", "space_group": "R-3m", "share_of_atoms": 0.273, "formation_energy_eV_per_atom": -1.635, "structure_is_from": "the Materials Project"}], "energy_above_that_mixture_meV_per_atom": 52}, "structure": {"cell": {"a": 12.679, "b": 7.42, "c": 6.017, "beta": 93.77}, "sites": [["Mn", "2a", 0, 0, 0], ["Fe", "4i", 0.1768, 0, 0.6258], ["Cl", "4i", 0.1677, 0, 0.2545], ["Cl", "4i", 0.3408, 0, 0.7394], ["Cl", "8j", 0.0864, 0.231, 0.7609]], "relaxed_in": "r²SCAN+U+rVV10 (U = 1.7 eV on Mn and 2.5 eV on Fe)", "before_relaxation": {"source": "a calculated one from the Alexandria database", "space_group": "C2/m", "cell": {"a": 11.755, "b": 9.665, "c": 6.153, "beta": 94.99}, "sites": [["Mn", "2a", 0, 0, 0], ["Fe", "4i", 0.1977, 0, 0.6428], ["Cl", "4i", 0.1824, 0, 0.2789], ["Cl", "4i", 0.3751, 0, 0.7573], ["Cl", "8j", 0.1012, 0.1773, 0.7782]]}}, "notes_on_the_results": {"notes": ["The crystal's relaxation moved far from the starting structure.", "Through its 6 Cl, Mn shares edges with 2 Fe, and corners with 2 Fe. Through its 4 Cl, Fe shares an edge with 1 Mn, and a corner with 1 Mn.", "The strongest bonds, judged by their lengths, form chains, and the shortest contact between those is Cl–Cl at 3.68 Å.", "Occupations of the d shells' natural orbitals, out of 1 for each spin, with U = 2.5 eV on Fe and 1.7 eV on Mn: Mn, majority 1.00 × 2, 0.99 × 2, 0.98 and minority 0.10 × 2, 0.03 × 2, 0.02; Fe, majority 1.00 × 4, 0.99 and minority 0.26 × 2, 0.23, 0.14, 0.11."]}, "run_times": {"relaxation_and_ground_state": ["The learned potential PET-OMat, first guess at the structure, which DFT may not use (11 atoms): 11 s on 4 vCPUs (Intel Xeon).", "r²SCAN+U+rVV10 single point, 2 runs (11 atoms, spin-polarised): 9 s (32 k-points) and 23 s (30 k-points) on 4 vCPUs.", "r²SCAN+U+rVV10 relaxation, 3 runs (11 atoms, 30 k-points, spin-polarised): from 10 s (2 steps) to 1.9 min (11 steps) on 4 vCPUs, summing to 2.6 min.", "r²SCAN+U+rVV10 relaxation, 2 runs (spin-polarised): 3 s (11 atoms, 126 k-points, 2 steps) and 5 s (22 atoms, 16 k-points, 8 steps) on one H100 GPU.", "r²SCAN+U+rVV10 relaxation (22 atoms, 72 k-points, spin-polarised, 2 steps): 20 s on 16 vCPUs (AMD EPYC).", "r²SCAN+U+rVV10 single point, 6 runs (11 atoms, spin-polarised, light settings): from 12 s to 19 s (both of those: 30 k-points) on 4 vCPUs (Intel Xeon), summing to 91 s.", "r²SCAN+U+rVV10 single point, 16 runs (spin-polarised, light settings): from 5 s (22 atoms, 16 k-points) to 22 s (22 atoms, 45 k-points) on 16 vCPUs, summing to 2.7 min.", "r²SCAN+U+rVV10 single point with band energies, 2 runs (22 atoms, 72 k-points, spin-polarised): 3 s (bands at 16 k-points) and 4 s (bands at 55 k-points) on one H100 GPU.", "Together these used 67 vCPU-minutes and 16 s of an H100."]}}